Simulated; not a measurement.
{"fragment": "SiH3SiH2", "formula": "Si2H5", "face": "CoSi₂(111)", "about": "Part of a network of reactions for the thermal atomic layer deposition of CoSi2 on itself. The slab was cut from the crystal at rev-vdW-DF2's lattice (a = 5.349 Å), and is 10.7 Å thick, with its lowest 50% of atoms held and Si outermost. In rev-vdW-DF2 it had the lowest surface energy of 18 endings of 9 low-index faces that aren't polar, each in its smallest cell, at chemical potentials midway between those of the film's equilibria with its two neighbouring solids. In rev-vdW-DF2's tests of this slab with Cl, CO and an adatom, a finer k-mesh than the energies' moved an energy of adsorption by up to 0.02 eV (1.6%), a wider cell (where the site was the same) by 0.01 eV (1.2%), and more held layers by 0.09 eV (7.5%), where the percentages are of those energies' mean size.", "method": "Plane-wave PAW DFT. rev-vdW-DF2 made the structures and vibrations, from starts that learned potentials proposed, and r²SCAN+rVV10, optB88-vdW and RPBE are single points on those structures. optB88-vdW is close kin to rev-vdW-DF2, so their agreement shows little, and RPBE has no dispersion, so it binds large fragments too weakly. A star marks what is adsorbed. Each fragment is alone in its cell on a clean face, where a film that grows is crowded and rough. Energies are electronic, with no zero-point energy unless they say so. The slab is Co36Si72, with its lowest 54 atoms held, in a cell of 1.12 nm² by 27.5 Å, with a dipole correction. Its k-mesh is 2×2 shifted for structures and 3×3 shifted for energies, which are extrapolated from a Gaussian smearing of 0.2 eV. Each energy had a search for lower electronic states. rev-vdW-DF2's also tested for a magnet, and the other methods have spin only where it found one. Free molecules and solids were relaxed in rev-vdW-DF2 too, in cells and meshes of their own, and each method has one cutoff for them and the slab. Atoms count as bonded within 1.22 times the sum of their covalent radii plus 0.1 Å, and hollows of different stacking aren't told apart. Wavenumbers are with the slab held still, so by the reduced mass the stretch of a bond to one of its atoms is too low, by up to about half where that atom is much the lighter.", "search": "The learned potential PET-MAD relaxed 40 starts, which were made by docking it at random sites. It then tried 16 changes to the lowest. Another learned potential relaxed 96 more starts. DFT relaxed 4 of the proposed structures.", "known_errors": ["Against 9 binding energies of H, O and small molecules on Ru, Rh and Ir, derived from measurements, the mean absolute error was 0.33 eV (29% of the mean size) in rev-vdW-DF2, 0.49 (43%) in r²SCAN+rVV10, 0.33 (29%) in optB88-vdW and 0.29 (25%) in RPBE. In rev-vdW-DF2, all of them were too strong. RPBE's error is mostly that of NH₃ and two alkanes, which it binds too weakly or not at all. In rev-vdW-DF2, 7 differences between them of over 0.2 eV (0.61 on average) were 25% off, and 100% had the right sign. So rev-vdW-DF2 missed our pass mark (0.2 eV and 25%, with differences under 50% off and 85% right in sign). Trends between faces are barely tested. No measured case had a halogen, a precursor or a large ligand, or was on Mo or a compound.", "A random 75 early fragments were searched again, about three times as hard and from another seed. In rev-vdW-DF2 that found a state over 0.1 eV lower (3% of a mean formation energy) in 6 of them, by at most 0.8 eV. The larger ones among them had had about 50 to 65 starts on PET-MAD, where later ones have 112."], "first_starts_that_became_something_else_on_PET-MAD": {"SiH2SiH2* + H*": 3}, "formation_energy_eV": {"reaction": "2 SiH4(g) → SiH3SiH2* + 1.5 H2(g)", "rev-vdW-DF2": -1.31, "r²SCAN+rVV10": -1.72, "optB88-vdW": -1.04, "RPBE": -0.53, "range": "1.19 eV, 103% of their mean size (0.68 eV without RPBE)", "signs": "agree"}, "in_rev-vdW-DF2": {"bonded": "Si to 1 Co and 1 Si (×2); H to 1 Co and 1 Si", "bonds_to_the_slab_Å": {"Si1–Co(s)": [2.32], "Si1–Si(s)": [2.52], "Si4–Co(s)": [2.4], "Si4–Si(s)": [2.46], "H5–Co(s)": [1.57], "H5–Si(s)": [1.78]}, "own_bonds_Å": {"Si1–H2": 1.5, "Si1–H3": 1.5, "Si1–Si4": 2.53, "Si4–H6": 1.5, "Si4–H7": 1.5}, "bader_charge_e": -0.15, "bader_charges_e": {"Si1": 1.36, "H2": -0.62, "H3": -0.63, "Si4": 1.35, "H5": -0.36, "H6": -0.63, "H7": -0.62}, "work_function_eV": {"clean": 5.15, "with_it": 4.89}, "d_band_centre_of_the_bonded_atoms_when_clean_eV": -1.26, "largest_move_of_a_slab_atom_Å": 0.36, "wavenumbers_cm-1": "64 95 151 206 293 309 360 415 472 531 569 597 613 821 879 893 1584 2068 2081 2094 2130", "poses_and_their_eV_above_it_on_the_structures_mesh": [["Si to 1 Co and 1 Si (×2); H to 1 Co and 1 Si", 0.0], ["Si to 1 Co and 2 Si", 0.34]], "structure_Å": "Si1 0.00 0.00 1.69; H2 -0.38 1.12 2.62; H3 -0.38 -1.28 2.37; Si4 2.52 0.18 1.88; H5 4.34 0.09 0.96; H6 3.10 -0.88 2.77; H7 2.65 1.51 2.57; Co(s) -0.35 0.25 -0.58; Si(s) 1.54 -0.88 -0.10; Co(s) 3.47 0.27 -0.32; Si(s) 5.48 -0.89 0.01"}, "notes_on_the_results": {"doubts": ["It is 0.34 eV higher in rev-vdW-DF2 in the lowest pose found with no bond past the usual limit."]}, "run_times": ["a search for a fragment's poses with the learned potential PET-MAD (115 atoms): 325 s on 16 vCPUs (AMD EPYC).", "relaxations with a learned potential, and not DFT (115 atoms): 12 s on one shared H100.", "rev-vdW-DF2 relaxation of a slab, 5 runs (108 to 115 atoms): 32 to 148 s each on 16 vCPUs (AMD EPYC).", "rev-vdW-DF2 single point on a slab, with a search for lower electronic states, 3 runs (108 to 115 atoms): 19 to 245 s each on 16 vCPUs (AMD EPYC).", "r²SCAN+rVV10 single point on a slab, with a search for lower electronic states, 2 runs (108 to 115 atoms): 115 to 163 s each on 16 vCPUs (AMD EPYC).", "optB88-vdW single point on a slab, with a search for lower electronic states, 2 runs (108 to 115 atoms): 45 to 58 s each on 16 vCPUs (AMD EPYC).", "RPBE single point on a slab, with a search for lower electronic states, 2 runs (108 to 115 atoms): 34 to 46 s each on 16 vCPUs (AMD EPYC, Intel Xeon).", "rev-vdW-DF2 force constants of an adsorbate by finite differences in the DFT code, 2 runs (115 atoms): 315 to 353 s each on 16 vCPUs (AMD EPYC, Intel Xeon)."]}